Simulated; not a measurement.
{"formula": "La2Pd3CuSi4", "space_group": "P-4m2", "property": "Bader charges", "method": {"name": "r²SCAN, with Bader's analysis of the density", "program": "our DFT code", "known_error": "In our tests on over 100 crystals, our DFT code's and VASP's mean charges of an element differed by 0.01 e in the median, and by about 0.3 e at most, in perchlorates, where our DFT code's match a calculation with all the electrons."}, "notes": ["Sites are numbered by element in the order of the structure's list, and are given only where an element's atoms differ by 0.05 e or more.", "A Bader charge is not an oxidation state: in a salt it's usually smaller, and in an alloy it also counts how the atoms share the space.", "Our own script averages the atoms' charges, and gives any maximum of the density on a bond between two like atoms of a non-metal or metalloid to those atoms.", "Electrons between the atoms, as in an electride, count as an atom's unless the density has a maximum there."], "structure": {"cell": {"a": 4.258, "c": 9.986}, "sites": [["La", "2g", 0, 0.5, 0.25], ["Pd", "1a", 0, 0, 0], ["Pd", "2g", 0, 0.5, 0.621], ["Cu", "1b", 0.5, 0.5, 0], ["Si", "1c", 0.5, 0.5, 0.5], ["Si", "1d", 0, 0, 0.5], ["Si", "2g", 0, 0.5, 0.8725]], "relaxed_in": "r²SCAN", "starting_structure": "a calculated one from the Alexandria database"}, "values": {"mean_charges_e": {"La": 1.58, "Pd": -1.09, "Cu": -0.23, "Si": 0.09}, "charges_of_unlike_sites_e": {"Pd1": -0.88, "Pd2": -1.2, "Si1": 0.32, "Si2": 0.31, "Si3": -0.14}, "mean_basin_volumes_Å3": {"La": 20.7, "Pd": 20.3, "Cu": 14.8, "Si": 16.0}}, "ground_state": {"method": "r²SCAN", "program": "our DFT code", "energy_above_hull_meV_per_atom": 31, "magnetic_order": "none"}, "run_times": {"this_property": ["Our DFT code, r²SCAN single point with Bader charges (10 atoms, 486 k-points): 37 s on 4 vCPUs (AMD EPYC)."]}}